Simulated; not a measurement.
{"formula": "Mn3Ge", "space_group": "P6_3/mmc", "property": "relaxed structure and ground state", "method": {"name": "PBEsol", "program": "dft", "in_general": "The crystal is relaxed with density functional theory in a plane-wave PAW code, using PBEsol, a GGA functional, with spin. DFT starts from a learned potential's guess (PET-MAD or PET-OMat) where that lies near the starting structure, and from the starting structure too where the guess goes far. A few collinear magnetic orders are tried wherever a moment survives, and the relaxation keeps the starting symmetry unless such an order lowers it. All this is at 0 K, for perfectly ordered crystals, without zero-point energy, spin–orbit coupling, a Hubbard U or long-range dispersion forces.", "caveats": ["Real crystals have a little extra Mn on the Ge sites. This is the ideal Mn₃Ge."]}, "structure": {"cell": {"a": 5.08, "c": 4.138}, "sites": [["Mn", "6h", 0.8372, 0.6744, 0.25], ["Ge", "2c", "1/3", "2/3", 0.25]], "relaxed_in": "PBEsol", "starting_structure": "a calculated one from the Materials Project", "before_relaxation": {"space_group": "P6_3/mmc", "cell": {"a": 5.178, "c": 4.178}, "sites": [["Mn", "6h", 0.8387, 0.6774, 0.25], ["Ge", "2c", "1/3", "2/3", 0.25]]}}, "values": {"volume_Å3_per_atom": 11.56, "density_g_per_cm3": 8.53, "formation_energy_eV_per_atom": -0.077, "band_gap_eV": 0.0, "magnetic_order": "antiferromagnetic", "net_spin_moment_μB_per_formula_unit": 0.0, "largest_atomic_spin_moment_μB": 1.69}, "notes_on_the_results": {"notes": ["Relaxed Mn₃Ge: space group P6_3/mmc, 8 atoms in the primitive cell, 11.56 Å³ per atom, 8.53 g/cm³", "Neighbours: Mn has 8 Mn (2 at 2.48, 4 at 2.52 and 2 at 2.60 Å) and 4 Ge (2 at 2.54 and 2 at 2.56 Å) [anticuboctahedron]. Ge has 12 Mn (6 at 2.54 and 6 at 2.56 Å) [anticuboctahedron]. The shortest Ge–Ge distance is 3.59 Å.", "Formation energy: −0.077 eV per atom, from α-Mn (space group I-43m, taken as ferrimagnetic, unlike the real metal) and Ge (space group Fd-3m).", "Magnetism: antiferromagnetic, with no net moment. Spins are parallel out to 2.48 Å, and opposed in all of the Mn–Mn pairs at 2.52 Å and in none at 2.60 Å. The spins form alternating (001) layers, 2.1 Å apart. The moments within atomic spheres, whose radii are about 0.4 of each atom's shortest bond and so grow with it, are Mn ±1.69 μB.", "This is the lowest state found from 20 collinear starts. On the structure relaxed from parallel spins, rougher runs with fewer k-points give the states these energies in meV per Mn, by the share of Mn–Mn pairs that are opposed: this order (none at 2.46 Å, all at 2.49 Å and none at 2.63 Å), −65; none at 2.46 Å, all at 2.49 Å and 2/3 at 2.63 Å, −29; 1/3 at 2.46 Å, 1/3 at 2.49 Å and 1/3 at 2.63 Å, −5.9; none at 2.46 Å, none at 2.49 Å and 2/3 at 2.63 Å, −3.8; parallel, 0. With each relaxed and with the full k-points, this state lies 69 meV per Mn below parallel spins. The list leaves out further states, from −1.6 up.", "Band gap (PBEsol): none, so it is a metal. The density of states at the Fermi level, averaged over about 0.1 eV, is 0.67 per eV per atom."]}, "run_times": {"this_calculation": ["PBEsol single point, 23 runs: from 5 s (8 atoms, 441 k-points, light settings) to 1.7 min (8 atoms, 441 k-points, spin-polarised, light settings) on 4 vCPUs, summing to 17 min.", "PBEsol single point, 3 runs (spin-polarised, light settings): from 18 s (16 atoms, 245 k-points) to 1.8 min (8 atoms, 441 k-points) on 16 vCPUs, summing to 3.6 min.", "PBEsol relaxation, 2 runs (8 atoms, 576 k-points, spin-polarised): 75 s (5 steps) and 2.8 min (6 steps) on 4 vCPUs (Intel Xeon).", "PBEsol relaxation, 2 runs (spin-polarised): 45 s (16 atoms, 210 k-points, 8 steps) and 54 s (8 atoms, 441 k-points, 9 steps) on 16 vCPUs.", "PBEsol single point with band energies (8 atoms, 1,200 k-points, bands at 209 k-points, spin-polarised): 17 s on 16 vCPUs (AMD EPYC).", "Together these used 2.9 vCPU-hours."]}}